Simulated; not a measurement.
{"reaction": "[Cu(H₂O)₆]²⁺ + CO₃²⁻ ⇌ [Cu(CO₃)(H₂O)₄] + 2 H₂O", "what": "Binding of CO₃²⁻, to give Cu(II) with 1 × carbonate, at a net charge of 0", "ligand": {"name": "carbonate", "as_a_neutral_molecule": "H₂CO₃", "SMILES_without_its_movable_protons,_and_with_its_donors_numbered": "[O-:1]C([O-:2])=[O:3]"}, "about": "An equilibrium in water at 25 °C and infinite dilution, of the sort that decides what wet etches, cleans and polishes dissolve and keep in solution. A complex here has one central atom, and is given in its lowest form found, with whatever number of bound waters that has. Ions and ligands are crossed to fill series, so many of these species would really precipitate, polymerise or react further, or form too slowly to be seen, and none of that is considered.", "series": ["Binding of CO₃²⁻, to give M(II) with 1 × carbonate, at a net charge of 0", "Binding of L, with a charge of −2, to give Cu(II) with 1 × L, at a net charge of 0", "Binding of CO₃²⁻, to give Cu(II) with n × carbonate, at a net charge of +2 − 2n"], "method": {"solvent": "There are two models of the water, both inside a continuum. The fuller one gives each solute 12 explicit outer waters, beyond any that are bound to its centre. The other has no outer waters. The continuum has no hydrogen bonds, and hydrates small or highly charged ions too weakly, so without outer waters a reaction that neutralises charge is often too favourable by many powers of ten.", "structures": "The learned potential OrbMol-v2, with a cheap continuum and corrections from DFT, searched the number of bound waters, the donors, the protons' places, the shape and the conformation. The lowest forms were then relaxed in B3LYP-D4 by PySCF, in C-PCM water with SMD's radii, with def2-SVP on H to F, def2-TZVP on heavier atoms (less the main groups' f functions), and diffuse functions on N, chalcogens and halogens. They were ranked by their free energy in ωB97M-V, the main method, less 8 kJ/mol for each bound water, which is our estimate of its gain from outer waters. The lowest was given outer waters, as were any close second and any likely form with one or two more bound waters, which may last only among outer ones. The lowest of those was then taken, by that method and the potential's vibrations, or by DFT's own where those were in doubt. It's used in every method. The model with no outer waters uses the form from which that cluster was begun, which needn't be its own lowest. Except under its clusters, a species is described below as it is with no outer waters.", "outer_waters": "The learned potential searched about 250 arrangements of the outer waters on that form, and B3LYP-D4 relaxed the whole of the likeliest cluster in which the solute keeps its protons and ligands. Its vibrations are from one-sided differences of DFT's forces, less the potential's estimate of their anharmonic error. A solute X has the chemical potential of X(H₂O)₁₂, less that of (H₂O)₁₂ at a twelfth of the liquid's concentration. One minimum so stands for the liquid's many arrangements. Bound waters may come off as it relaxes, which leaves more than 12 outer ones, and those further ones are subtracted at water's own chemical potential. The solute's conformation isn't searched again among the waters, so it may keep an inner hydrogen bond that they would really open. A free ligand, or an ion with only water's ligands, usually has the mean of two or three independent searches. Any CCSD(T) value with outer waters is ωB97M-V's, plus what CCSD(T) changes in the reaction without them, in which each proton is for this counted as H₃O⁺ less H₂O. There is none if a species has another form among the waters.", "free_energies": "All methods share the terms for nuclear motion: a rigid rotor with B3LYP-D4's unscaled harmonic vibrations, from differences of its forces, with Grimme's free-rotor entropy for modes under about 100 cm⁻¹. Small imaginary wavenumbers, which waters' nearly free turns often give, count as real. The terms include the spin's multiplicity and the symmetry number, which for a complex and its clusters is that of its donors on the nearest ideal polyhedron, halved if it's chiral and its ligand isn't. A linear complex has the whole molecule's, if that is larger. Other forms, conformers and orbital degeneracy aren't counted. Solutes are at 1 mol/L, and water is the pure liquid.", "energies": "Final energies are single points by PySCF, in the def2-TZVPD basis with density fitting, in SMD's continuum of water at 25 °C, with SMD18's radii for Br and I and at least 2 Å for each metal. Elements past Kr have def2's scalar-relativistic core potentials, and there is no other relativity, no spin–orbit coupling and no counterpoise correction. The second continuum is C-PCM, with 1.2 times the van der Waals radii (1.32 Å for H, and at least 2.4 Å for metals) and no surface tensions. The values in a vacuum are on the same structures. There most ions with two or more negative charges don't bind their last electrons, which only the basis holds in. Open shells are unrestricted. Several fillings of the centre's open shell were tried where its levels lie close.", "water": "With outer waters, a water molecule's chemical potential is the step from (H₂O)₁₂ to (H₂O)₁₃, by the means of about 16 searches of each. Without them, it's that of one molecule in the continuum, at 55.34 mol/L.", "properties": "Charges, spins and Wiberg's bond orders are of ωB97M-V's orbitals in SMD, in intrinsic atomic orbitals that are built on the free atoms' Hartree–Fock orbitals. The frontier levels are that calculation's too, where the lowest empty one is often a diffuse state, and the dipole is about the centre of mass.", "tests": "Of 464 species that were searched again with twice the starts, 13 came out over 14 kJ/mol lower with outer waters, which is 2.5 powers of ten in a constant, and 13 as much higher. The largest fall was 25 kJ/mol. Of 925 searches of outer waters on ions that had several, 1 ended over 25 kJ/mol above their middle one, or the lower of two. Such a stray is left out, but wouldn't be noticed in a complex with a ligand, which nearly always has only one. In 189 reactions with no outer waters, ωB97M-V/def2-QZVPPD was 2.9 kJ/mol from the main method on average (4.2% of their free energies' mean size). In 189 reactions with no outer waters, ωB97M-V by Psi4 was 0.9 kJ/mol from the main method on average (1.3% of their free energies' mean size).", "runs": "The runs below include those on rival forms, whose warnings needn't apply to the forms that are used."}, "results": [{"model": "with 12 outer waters", "equation": "[Cu(H₂O)₆]²⁺ + CO₃²⁻ ⇌ [Cu(CO₃)(H₂O)₄] + 2 H₂O", "known_error": "Against 553 binding constants that were measured, or follow from measured constants, ωB97M-V's values with 12 outer waters were 2.5 powers of ten off on average (50% of their mean size), with a mean error of +1.8. The other methods' average misses were: PBE0-D3(BJ) 3.3, r²SCAN-D4 2.9, CCSD(T) 2.5 (on 131). Between like-charged cases that differ only in the ion or the ligand, the 2741 changes were off by 67% of their measured mean size, and 92% of the 1754 of a power of ten or more had the right sign. Within one oxidation state, the 2708 changes were off by 67% of their measured mean size, and 92% of the 1736 of a power of ten or more had the right sign. The check of ωB97M-V, whose marks were 2 powers of ten, 50% and 85%, was missed. For the 172 with a ligand that we class, like this one, as binding by two donors, the mean error was +2.3, with a standard deviation of 1.8. For the 77 with this case's charges, the mean error was +2.1, with a standard deviation of 2.1. For the 59 with this ion, the mean error was +2.8, with a standard deviation of 2.0. For the 5 with this ligand, the mean error was +3.2, with a standard deviation of 1.6.", "scatter": "Independent searches of one solute's outer waters scatter by about 6 kJ/mol, which here is a standard deviation of about 1.3 in the value.", "log₁₀ K of binding": {"ωB97M-V": 10.9, "PBE0-D3(BJ)": 12.7, "r²SCAN-D4": 13.0}, "agreement": "The 3 methods agree in sign, and span 2.1, or 19% of ωB97M-V's value. They share the structures and the model of the water, whose errors aren't in that spread."}, {"model": "with no outer waters", "equation": "[Cu(H₂O)₆]²⁺ + CO₃²⁻ ⇌ [Cu(CO₃)(H₂O)₄] + 2 H₂O", "known_error": "Against 553 binding constants that were measured, or follow from measured constants, ωB97M-V's values with no outer waters were 9.3 powers of ten off on average (185% of their mean size), with a mean error of +9.3. The other methods' average misses were: PBE0-D3(BJ) 10.0, r²SCAN-D4 10.1, LC-ωPBE-D3(BJ) 10.4, CCSD(T) 9.1 (on 188). Between like-charged cases that differ only in the ion or the ligand, the 2741 changes were off by 121% of their measured mean size, and 93% of the 1754 of a power of ten or more had the right sign. Within one oxidation state, the 2708 changes were off by 120% of their measured mean size, and 93% of the 1736 of a power of ten or more had the right sign. The check of ωB97M-V, whose marks were 2 powers of ten, 50% and 85%, was missed. For the 172 with a ligand that we class, like this one, as binding by two donors, the mean error was +9.8, with a standard deviation of 4.6. For the 77 with this case's charges, the mean error was +10.2, with a standard deviation of 3.4. For the 59 with this ion, the mean error was +9.6, with a standard deviation of 5.4. For the 5 with this ligand, the mean error was +12.5, with a standard deviation of 2.1.", "log₁₀ K of binding": {"ωB97M-V": 22.4, "PBE0-D3(BJ)": 23.4, "r²SCAN-D4": 26.5, "LC-ωPBE-D3(BJ)": 23.6}, "agreement": "The 4 methods agree in sign, and span 4.1, or 18% of ωB97M-V's value. They share the structures and the model of the water, whose errors aren't in that spread.", "in_another_continuum": {"ωB97M-V in C-PCM": 33.1}}], "free_energy's_parts_kJ_per_mol": {"ωB97M-V energy in a vacuum": -1792.8, "ωB97M-V SMD solvation": 1690.3, "B3LYP-D4 nuclear motion, with spin and symmetry": -25.1, "total with no outer waters": -127.6, "ωB97M-V change to the model with outer waters": 65.2, "total with 12 outer waters": -62.4}, "species": [{"species": "[Cu(H₂O)₆]²⁺", "spin": "doublet", "spins_tried": ["doublet"], "ωB97M-V_⟨S²⟩": 0.751, "coordination_number": 6, "shape": "octahedral", "bonds_to_the_centre": [{"donor": "H₂O", "B3LYP-D4_lengths_Å": [2.022, 2.025, 2.027, 2.028, 2.302, 2.309], "ωB97M-V_bond_orders": [0.18, 0.18, 0.18, 0.18, 0.07, 0.07]}], "ωB97M-V_charges_e": {"Cu": 1.49, "H₂O, on average": 0.09}, "ωB97M-V_spin_on_the_centre": 0.81, "most_positive_proton": {"on": "O", "ωB97M-V_charge_e": 0.442, "B3LYP-D4_bond_length_Å": 0.973}, "ωB97M-V_levels_eV": {"highest filled": -11.1, "lowest empty": -1.126}, "ωB97M-V_dipole_D": 3.8, "ωB97M-V_SMD_solvation_energy_kJ_per_mol": -919.8, "B3LYP-D4_zero_point_energy_kJ_per_mol": 385.2, "B3LYP-D4_symmetric_stretch_of_the_bonds_to_the_centre_cm⁻¹": 373, "symmetry_number": 24, "searched": {"relaxations by the learned potential": 264, "constitutions ranked by DFT": 8, "forms that DFT began to relax": 6}, "other_forms": [{"form": "[Cu(H₂O)₅]²⁺", "spin": "doublet", "shape": "square pyramidal", "donors": {"H₂O": 5}, "free_energy_above_it_with_no_outer_waters_kJ_per_mol": {"ωB97M-V": 5.5, "PBE0-D3(BJ)": 2.9, "r²SCAN-D4": 5.8, "LC-ωPBE-D3(BJ)": -0.2}}, {"form": "[Cu(H₂O)₄]²⁺", "spin": "doublet", "shape": "square planar", "donors": {"H₂O": 4}, "free_energy_above_it_with_no_outer_waters_kJ_per_mol": {"ωB97M-V": 33.1, "PBE0-D3(BJ)": 29.0, "r²SCAN-D4": 35.6, "LC-ωPBE-D3(BJ)": 23.6}}], "its_clusters_with_outer_waters": [{"hydrogen_bonds_given_to_the_outer_waters": 12, "hydrogen_bonds_taken_from_them": 5, "ωB97M-V_charge_on_them_e": 0.58, "B3LYP-D4_bonds_to_the_centre_Å": {"H₂O": [2.018, 2.023, 2.03, 2.035, 2.403, 2.435]}, "ωB97M-V_chemical_potential_less_that_with_no_outer_waters_kJ_per_mol": -25.5}, {"hydrogen_bonds_given_to_the_outer_waters": 12, "hydrogen_bonds_taken_from_them": 4, "ωB97M-V_charge_on_them_e": 0.6, "B3LYP-D4_bonds_to_the_centre_Å": {"H₂O": [1.963, 1.994, 2.066, 2.082, 2.33, 2.508]}, "ωB97M-V_chemical_potential_less_that_with_no_outer_waters_kJ_per_mol": -27.8}, {"hydrogen_bonds_given_to_the_outer_waters": 12, "hydrogen_bonds_taken_from_them": 4, "ωB97M-V_charge_on_them_e": 0.62, "B3LYP-D4_bonds_to_the_centre_Å": {"H₂O": [2.004, 2.019, 2.022, 2.033, 2.425, 2.428]}, "ωB97M-V_chemical_potential_less_that_with_no_outer_waters_kJ_per_mol": -25.9}]}, {"species": "CO₃²⁻", "spin": "singlet", "ωB97M-V_most_negative_donor's_charge_e": -0.93, "ωB97M-V_levels_eV": {"highest filled": -8.103, "lowest empty": 1.216}, "ωB97M-V_dipole_D": 0.0, "ωB97M-V_SMD_solvation_energy_kJ_per_mol": -1076.3, "B3LYP-D4_zero_point_energy_kJ_per_mol": 35.7, "symmetry_number": 6, "searched": {"relaxations by the learned potential": 132, "constitutions ranked by DFT": 1, "forms that DFT began to relax": 3}, "its_clusters_with_outer_waters": [{"hydrogen_bonds_given_to_the_outer_waters": 0, "hydrogen_bonds_taken_from_them": 8, "ωB97M-V_charge_on_them_e": -0.66, "ωB97M-V_chemical_potential_less_that_with_no_outer_waters_kJ_per_mol": -55.6}, {"hydrogen_bonds_given_to_the_outer_waters": 0, "hydrogen_bonds_taken_from_them": 8, "ωB97M-V_charge_on_them_e": -0.66, "ωB97M-V_chemical_potential_less_that_with_no_outer_waters_kJ_per_mol": -47.8}, {"hydrogen_bonds_given_to_the_outer_waters": 0, "hydrogen_bonds_taken_from_them": 7, "ωB97M-V_charge_on_them_e": -0.65, "ωB97M-V_chemical_potential_less_that_with_no_outer_waters_kJ_per_mol": -48.0}]}, {"species": "[Cu(CO₃)(H₂O)₄]", "spin": "doublet", "spins_tried": ["doublet"], "ωB97M-V_⟨S²⟩": 0.752, "coordination_number": 6, "shape": "distorted octahedral", "opposite_each_other": ["H₂O and H₂O", "H₂O and O of CO₃", "H₂O and O of CO₃"], "bonds_to_the_centre": [{"donor": "O of CO₃", "B3LYP-D4_lengths_Å": [1.994, 2.003], "ωB97M-V_bond_orders": [0.28, 0.27]}, {"donor": "H₂O", "B3LYP-D4_lengths_Å": [2.055, 2.057, 2.411, 2.418], "ωB97M-V_bond_orders": [0.14, 0.14, 0.06, 0.06]}], "ωB97M-V_charges_e": {"Cu": 1.37, "CO₃": -1.62, "H₂O, on average": 0.06}, "ωB97M-V_spin_on_the_centre": 0.71, "most_positive_proton": {"on": "O", "ωB97M-V_charge_e": 0.438, "B3LYP-D4_bond_length_Å": 0.972}, "ωB97M-V_levels_eV": {"highest filled": -9.392, "lowest empty": -0.324}, "ωB97M-V_dipole_D": 18.1, "ωB97M-V_SMD_solvation_energy_kJ_per_mol": -244.2, "B3LYP-D4_zero_point_energy_kJ_per_mol": 293.9, "symmetry_number": 2, "searched": {"relaxations by the learned potential": 176, "constitutions ranked by DFT": 32, "forms that DFT began to relax": 9}, "other_forms": [{"form": "[Cu(CO₃)(H₂O)₃]", "spin": "doublet", "shape": "square pyramidal", "donors": {"O of CO₃": 2, "H₂O": 3}, "free_energy_above_it_with_no_outer_waters_kJ_per_mol": {"ωB97M-V": -6.8, "PBE0-D3(BJ)": -9.7, "r²SCAN-D4": -7.1, "LC-ωPBE-D3(BJ)": -12.0}}, {"form": "[Cu(CO₃)(H₂O)₂]", "spin": "doublet", "shape": "square planar", "donors": {"O of CO₃": 2, "H₂O": 2}, "free_energy_above_it_with_no_outer_waters_kJ_per_mol": {"ωB97M-V": 1.1, "PBE0-D3(BJ)": -4.9, "r²SCAN-D4": 1.0, "LC-ωPBE-D3(BJ)": -9.0}}], "B3LYP-D4_harmonic_wavenumbers_cm⁻¹": "56 60 65 69 75 96 101 107 110 113 134 136 149 154 189 233 281 286 303 338 341 346 379 477 482 618 625 658 735 827 1055 1275 1573 1577 1578 1585 1596 3746 3747 3765 3767 3818 3820 3842 3844", "B3LYP-D4_atoms_Å": "Cu 0.000 0.000 0.000; O -1.000 1.558 -0.765; C -2.107 0.854 -0.782; O -1.934 -0.364 -0.323; O -3.200 1.291 -1.188; O 0.792 -0.745 -2.160; O -0.269 0.779 2.266; O 1.907 0.741 0.197; O 0.556 -1.855 0.695; H 0.400 -0.168 -2.834; H 0.423 -1.622 -2.352; H -1.195 1.033 2.404; H -0.117 0.066 2.906; H 2.323 0.929 -0.661; H 1.937 1.578 0.689; H 1.445 -1.864 1.087; H -0.033 -2.197 1.388", "forms_compared_with_outer_waters": {"about": "Each is from its own search, and as DFT left it. Their free energies are by ωB97M-V and the learned potential's vibrations, and are unsure by about 10 kJ/mol. ", "forms": [{"form": "[Cu(CO₃)(H₂O)₄]", "spin": "doublet", "shape": "octahedral", "donors": {"O of CO₃": 2, "H₂O": 4}, "free_energy_kJ_per_mol": 0}, {"form": "[Cu(CO₃)(H₂O)₃]", "spin": "doublet", "shape": "square pyramidal", "donors": {"O of CO₃": 2, "H₂O": 3}, "free_energy_kJ_per_mol": 12}]}, "its_clusters_with_outer_waters": [{"hydrogen_bonds_given_to_the_outer_waters": 7, "hydrogen_bonds_taken_from_them": 7, "ωB97M-V_charge_on_them_e": 0.05, "B3LYP-D4_bonds_to_the_centre_Å": {"O of CO₃": [1.997, 2.042], "H₂O": [2.009, 2.046, 2.425, 2.486]}, "ωB97M-V_chemical_potential_less_that_with_no_outer_waters_kJ_per_mol": -29.7}], "the_first_cluster's_B3LYP-D4_atoms_Å": "Cu 0.000 0.000 0.000; O -0.806 1.793 -0.555; C -1.947 1.204 -0.789; O -1.902 -0.085 -0.602; O -2.981 1.813 -1.154; O 0.726 -0.457 -2.268; O -0.888 0.288 2.304; O 1.842 0.537 0.594; O 0.228 -1.974 0.488; H 0.073 -0.035 -2.881; H 0.555 -1.425 -2.333; H -1.316 -0.587 2.403; H -0.173 0.290 2.958; H 2.409 0.717 -0.206; H 1.845 1.364 1.164; H 1.063 -2.094 1.011; H -0.525 -2.235 1.083; O 3.058 0.798 -1.776; H 2.290 0.275 -2.122; H 3.838 0.239 -1.913; O -0.599 3.720 1.337; H -0.741 3.078 0.598; H -0.574 4.592 0.917; O -3.667 -2.034 -0.105; H -3.099 -1.243 -0.283; H -3.421 -2.637 -0.840; O 2.548 -1.818 1.857; H 2.534 -0.909 1.479; H 3.322 -2.249 1.463; O -2.663 -3.277 -2.439; H -2.918 -2.522 -3.027; H -3.028 -4.070 -2.857; O 1.753 2.655 2.176; H 2.481 3.280 2.039; H 0.932 3.142 1.902; O -1.136 0.675 -3.914; H -0.850 0.741 -4.836; H -1.925 0.081 -3.932; O 0.097 -3.150 -2.035; H 0.144 -2.911 -1.084; H -0.867 -3.233 -2.216; O -1.961 -2.343 2.003; H -2.114 -3.105 2.581; H -2.672 -2.365 1.310; O -3.323 -1.013 -3.833; H -3.788 -1.120 -4.676; H -3.983 -0.605 -3.208; O -4.931 0.062 -1.940; H -4.272 0.728 -1.613; H -4.873 -0.662 -1.290; O -2.672 4.504 -1.643; H -2.755 3.536 -1.459; H -1.735 4.628 -1.853"}], "run_times": ["a search by a learned potential (OrbMol-v2, with a cheap continuum), with single points by B3LYP-D4 in C-PCM water in PySCF, 3 runs (3 to 19 atoms): 18 to 197 s each on 8 vCPUs (AMD EPYC).", "relaxation of the likeliest forms by B3LYP-D4 in C-PCM water, in PySCF, 2 runs (17 to 19 atoms): 597 to 980 s each on 8 vCPUs (AMD EPYC).", "a search by a learned potential (OrbMol-v2, with a cheap continuum), with single points and forces by B3LYP-D4 in C-PCM water in PySCF, 2 runs (19 to 20 atoms): 230 to 679 s each on 8 vCPUs (AMD EPYC).", "relaxation of the likeliest forms by B3LYP-D4 in C-PCM water, in PySCF, 2 runs (3 to 4 atoms): 17 to 41 s each on 4 vCPUs (AMD EPYC, Intel Xeon).", "vibrations by B3LYP-D4 in C-PCM water, in PySCF, 2 runs (3 to 4 atoms): 5 to 15 s each on 4 vCPUs (AMD EPYC, Intel Xeon).", "def2-TZVPD single points in PySCF, in four functionals in SMD water, and in ωB97M-V also in C-PCM and a vacuum, 10 runs (3 to 19 atoms): 11 to 794 s each on 4 vCPUs (AMD EPYC, Intel Xeon).", "vibrations by B3LYP-D4 in C-PCM water, in PySCF, 6 runs (11 to 19 atoms): 98 to 415 s each on 16 vCPUs (AMD EPYC, Intel Xeon).", "a search of outer waters by a learned potential (OrbMol-v2, with a cheap continuum), 8 runs (40 to 55 atoms): 601 to 1,164 s each on 32 vCPUs (AMD EPYC, Intel Xeon).", "relaxation with outer waters by B3LYP-D4 in C-PCM water, in PySCF, 8 runs (40 to 55 atoms): 580 to 1,317 s each on 16 vCPUs (AMD EPYC, Intel Xeon).", "vibrations with outer waters by B3LYP-D4 in C-PCM water, in PySCF, 15 runs (40 to 55 atoms): 899 to 2,679 s each on 32 vCPUs (AMD EPYC, Intel Xeon).", "def2-TZVPD single points in PySCF, in three functionals in SMD water, 5 runs (50 to 55 atoms): 1,244 to 1,874 s each on 16 vCPUs (AMD EPYC, Intel Xeon).", "def2-TZVPD single points in PySCF, in three functionals in SMD water, 3 runs (40 atoms): 715 to 918 s each on 8 vCPUs (AMD EPYC, Intel Xeon)."]}